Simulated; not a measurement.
{"formula": "NaFeAmWO6", "space_group": "P2_1", "property": "Bader charges", "method": {"name": "r²SCAN+U (U = 2.5 eV on Fe and 3 eV on W), with Bader's analysis of the density", "program": "our DFT code", "known_error": "In our tests on over 100 crystals, our DFT code's and VASP's mean charges of an element differed by 0.01 e in the median, and by about 0.3 e at most, in perchlorates, where our DFT code's match a calculation with all the electrons."}, "notes": ["Sites are numbered by element in the order of the structure's list, and are given only where an element's atoms differ by 0.05 e or more.", "A Bader charge is not an oxidation state: in a salt it's usually smaller, and in an alloy it also counts how the atoms share the space.", "Our own script averages the atoms' charges, and gives any maximum of the density on a bond between two like atoms of a non-metal or metalloid to those atoms.", "The values leave out spin–orbit coupling.", "The remaining notes are on the crystal's structure and ground state.", "Nearly all the compounds of Am from which the hull is built are copies of like elements' compounds, so a missing competing phase is likelier than usual.", "A partly filled 5f shell has several states in r²SCAN, and a calculation can end in one that is up to 0.1 eV per atom above the lowest, with another gap and another ranking of the magnetic orders. In our tests against measurement, r²SCAN bound trivalent americium too weakly, by about 0.8 eV for each Am atom, and tetravalent by 0.4. So it can make americium divalent where it really isn't.", "The ground state's moments on americium are the spins alone, without the orbital moments that spin–orbit coupling brings. In trivalent americium, the usual kind, the orbital moment cancels the spin, so americium may really have no moment.", "r²SCAN puts the filled 5f levels of americium too high and the empty ones too low, so the real gap may be much wider than r²SCAN's, as it was by 1.5 to 2 eV in our tests of three dioxides.", "With spin–orbit coupling a gap in r²SCAN+U is usually too narrow, so it needn't be nearer the real one than the gap without.", "r²SCAN+U can choose the wrong magnetic order, or give one to a crystal that really has none."], "caution": "The crystal's structure or ground state is in some doubt; see the notes after the results.", "values": {"mean_charges_e": {"Na": 0.89, "Fe": 1.52, "Am": 2.12, "W": 3.14, "O": -1.28}, "charges_of_unlike_sites_e": {"O1": -1.26, "O2": -1.26, "O3": -1.33, "O4": -1.21, "O5": -1.29, "O6": -1.32}, "mean_basin_volumes_Å3": {"Na": 8.3, "Fe": 9.3, "Am": 16.4, "W": 8.7, "O": 12.9}}, "structure": {"cell": {"a": 5.487, "b": 5.485, "c": 7.981, "beta": 90.22}, "sites": [["Na", "2a", 0.2572, 0, 0.4988], ["Fe", "2a", 0.2497, 0.53, 0.2562], ["Am", "2a", 0.2563, 0.0641, 0.0016], ["W", "2a", 0.2411, 0.5226, 0.7349], ["O", "2a", 0.049, 0.2017, 0.2757], ["O", "2a", 0.0822, 0.2197, 0.7215], ["O", "2a", 0.1643, 0.4994, 0.9902], ["O", "2a", 0.3203, 0.5529, 0.515], ["O", "2a", 0.4421, 0.7952, 0.8046], ["O", "2a", 0.4665, 0.8223, 0.2001]], "relaxed_in": "r²SCAN+U (U = 2.5 eV on Fe and 3 eV on W)", "starting_structure": "a guess, made by putting other elements into another crystal's structure, with its cell estimated from like compounds, by learned potentials and a fit to DFT's volumes"}, "ground_state": {"method": "r²SCAN+U", "program": "our DFT code", "energy_above_hull_meV_per_atom": 7, "magnetic_order": "ferrimagnetic", "kind_of_order_is_decided_in_this_method": false}, "notes_on_the_results": {"notes": ["The remaining notes are on the crystal's structure and ground state.", "The lowest calculated mixture of competing phases rests on the fitted energy of Fe, with which that metal's compounds are usually off by 0.1 eV for each of its atoms, and seldom by over 0.3. Alloys and other metal-rich compounds of Fe are left out in r²SCAN+U, and one of them might lower the mixture.", "The magnetic order is undecided, since the lowest states are too close to rank with confidence."]}, "run_times": {"this_property": ["Our DFT code, r²SCAN+U single point with Bader charges (20 atoms, 168 k-points, spin-polarised): 2.6 min on 16 vCPUs (Intel Xeon)."]}}